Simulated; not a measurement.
{"formula": "LiTlAg2Br6", "space_group": "R3", "property": "spin–orbit splittings at the band edges", "method": {"name": "r²SCAN with spin–orbit coupling", "program": "dft", "known_error": "In our tests on 11 semiconductors with no atom heavier than tellurium, r²SCAN's split-off energies were typically 5% under the measured ones (in Carrier and Wei, arXiv:cond-mat/0403409), while its gaps are usually too narrow, and its spin splittings have had only one test against measurement (Sakano et al., arXiv:1205.3005)."}, "notes": ["The bands, and so the gap, were made self-consistent with spin–orbit coupling, with no atom moved.", "The remaining notes are on the crystal's structure and ground state.", "r²SCAN+rVV10 puts Cu's and Ag's filled d levels too high, so such a compound's gap is typically 1 to 2 eV too narrow, and can close."], "caution": "Some of these results are doubtful; see the notes after them.", "structure": {"cell": {"a": 7.029, "c": 18.792}, "sites": [["Li", "3a", 0, 0, 0], ["Tl", "3a", 0, 0, 0.4898], ["Ag", "3a", 0, 0, 0.2893], ["Ag", "3a", 0, 0, 0.7947], ["Br", "9b", 0.0259, 0.6803, 0.0644], ["Br", "9b", 0.0327, 0.3464, 0.5678]], "relaxed_in": "r²SCAN+rVV10", "starting_structure": "a calculated one from the Alexandria database"}, "values": {"r²SCAN_gap_without_the_coupling_eV": 0.66, "r²SCAN_gap_with_the_coupling_eV": 0.66, "valence_top_at": "Γ", "conduction_bottom_at": "Γ", "valence_spin_splitting_meV": 7, "valence_spin_splitting_coefficient_α_eV_Å": 0.09, "conduction_spin_splitting_meV": 0, "conduction_spin_splitting_coefficient_α_eV_Å": "under 0.05"}, "ground_state": {"method": "r²SCAN+rVV10", "program": "dft", "energy_above_hull_meV_per_atom": 24, "magnetic_order": "none"}, "notes_on_the_results": {"notes": ["r²SCAN's gap with the coupling, 0.66 eV, is well under HSE06's with spin–orbit coupling, 1.38, which can make the spin splittings many times too large.", "Without the coupling, neither edge is a threefold level that lies clear of the other bands, so no split-off energy is given.", "Spins at the valence edge: the band's two branches lie 7.2 meV apart. The edge lies 0.042 Å⁻¹ from Γ, where time reversal makes them meet, and under 1 meV higher than the band there. Near Γ they part by 2αk, with a linear coefficient α of 0.09 eV Å along [0 0 1] and next to nothing across it. The spins keep mostly to one axis, along [0 0 1]. Their component along it makes up 100% of their squared length, with each direction of k weighted by its splitting squared. Rashba's pattern makes up 0% of the spins' squared length, with the same weights.", "Spins at the conduction edge: the band's two branches lie within 1 meV of each other. Near Γ they have no splitting that is linear in k, or one with a coefficient under 0.05 eV Å. The fit gives about 0.027, which is too small to be resolved here."]}, "run_times": {"this_property": ["r²SCAN single point, 2 runs (10 atoms): 14 s (50 k-points) and 29 s (162 k-points) on 4 vCPUs (Intel Xeon).", "r²SCAN single point with band energies (10 atoms, 98 k-points, bands at 88 k-points): 14 s on 16 vCPUs (Intel Xeon).", "r²SCAN single point with band energies (10 atoms, 98 k-points, bands at 3 k-points): 14 s on 4 vCPUs (Intel Xeon).", "r²SCAN+SOC single point with band energies (10 atoms, 4×4×4 k-mesh, with a search for the band edges over many further k-points): 37 s on 16 vCPUs (Intel Xeon).", "Together these used 17 vCPU-minutes."]}}